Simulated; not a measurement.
{"formula": "TlB3O5", "space_group": "C2/c", "property": "band gap under pressure", "method": {"name": "r²SCAN, from cells of slightly less and more volume with the shape and atoms relaxed, at 0 K", "program": "dft", "known_error": "In our tests of r²SCAN on nine mostly stiff crystals without moments, the gap's dE/d ln V was on average 1.0 eV from the measured one and its dE/dP 7 meV per GPa, though a soft crystal's error per GPa can be many times that."}, "notes": ["The slopes leave out spin–orbit coupling, which can change them.", "The remaining notes are on the crystal's structure and ground state.", "The gap in r²SCAN is typically 20 to 30% too narrow, by our tests.", "With spin–orbit coupling a gap in r²SCAN is usually too narrow, so it needn't be nearer the real one than the gap without."], "caution": "Some of these results are doubtful; see the notes after them.", "values": {"gap_slope_with_pressure_meV_per_GPa": null, "gap_slope_with_log_volume_eV": null, "least_direct_gap_slope_with_log_volume_eV": -2.55, "hydrostatic_bulk_modulus_GPa": 52.1}, "structure": {"cell": {"a": 9.991, "b": 8.849, "c": 9.112, "beta": 103.28}, "sites": [["Tl", "8f", 0.0826, 0.1497, 0.4406], ["B", "8f", 0.0732, 0.462, 0.9333], ["B", "8f", 0.1793, 0.2524, 0.8198], ["B", "8f", 0.1997, 0.4893, 0.2343], ["O", "8f", 0.0788, 0.488, 0.0985], ["O", "8f", 0.0897, 0.3046, 0.9025], ["O", "8f", 0.1558, 0.4395, 0.3677], ["O", "8f", 0.1921, 0.1003, 0.8039], ["O", "8f", 0.2496, 0.3534, 0.7521]], "relaxed_in": "r²SCAN", "starting_structure": "a calculated one from the Materials Project"}, "ground_state": {"method": "r²SCAN", "program": "dft", "energy_above_hull_meV_per_atom": 0, "band_gap_eV": 4.05, "band_gap_with_spin_orbit_eV": 3.79, "magnetic_order": "none"}, "notes_on_the_results": {"notes": ["With 2% less and more volume (steps of 0.02 in ln V), and the shape and atoms relaxed, the pressure changes by +1.13 and −0.95 GPa, which is a bulk modulus of 52.1 GPa. Each 1% of volume changes a by 0.54%, b by 0.13% and c by 0.18%, and the angles too.", "The r²SCAN gap changes by +36 meV when squeezed and by −63 meV when stretched. Those make no single slope, as the bottom of the conduction bands moves to another k-point when squeezed. The squeezed side alone gives a dE/d ln V of −1.78 eV and the stretched side −3.14, and neither counts as a result.", "The least direct gap changes by +47 meV when squeezed and by −55 meV when stretched, so its dE/d ln V is −2.55 eV and its dE/dP is 48.9 meV per GPa."]}, "run_times": {"this_property": ["r²SCAN relaxation in a fixed cell, 7 runs (36 atoms, 128 k-points): from 17 s (1 step) to 42 s (6 steps) on 16 vCPUs (AMD EPYC), summing to 3.9 min.", "r²SCAN single point with band energies, 3 runs (36 atoms, 30 k-points, bands at 41 k-points): 12 s each on 16 vCPUs (AMD EPYC), summing to 36 s.", "Together these used 71 vCPU-minutes."]}}